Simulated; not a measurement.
{"formula": "Li4Y3UTe8", "space_group": "R-3m", "property": "orbital make-up of the electronic states", "method": {"name": "r²SCAN+rVV10, with Löwdin's projections of the states", "program": "our DFT code", "known_error": "In our tests on 61 crystals, our DFT code and VASP agreed within 0.05 eV on a centre and 1 point on a share nine times in ten, but another choice of orbitals often changes a share by 10 to 60% of itself, and typically moves a centre by 0.1 eV, or by 0.3 for an early metal's d and 0.7 for a metal's p."}, "notes": ["Our DFT code projects the states on free atoms' orbitals, made orthogonal by Löwdin's method, and our own script averages over energy, so counts and shares are approximate.", "A shell's centre is the mean energy of the middle 80% of its filled states, over all its element's atoms, and its marks are the means around their 10% and 90% points. Its count includes its share of the bonds, so a formally empty shell has one too.", "Energies are from the valence-band top, and states are counted down to −12 eV, or −17 for Y 4d, U 6d, Te 5s and Te 5p. A shell may have gaps between its marks, so its centre is a mean and needn't be a level. Weight in a distant band can pull a mark far out, and the centre too.", "In reality the 5f states of U are much changed by spin–orbit coupling and by correlation, which are left out, so their figures are only a rough guide.", "The shares of the highest filled and the lowest empty state are means over any states that are degenerate with them. Those within 0.3 eV can differ, since a flatter band nearby can outweigh that state.", "The rest of the states lies in shells that aren't named, such as most elements' outer s, or in no orbital, as between the atoms. Most metals' empty p shells aren't projected on, so their neighbours' counts and shares take in part of that weight.", "The d shells of Y and U are wide enough to take in part of the neighbours' states, so their weight in the filled states can be too high.", "These states are calculated without spin–orbit coupling, which would split Te 5p.", "The remaining notes are on the crystal's structure and ground state.", "A partly filled 5f shell has several states in r²SCAN, and a calculation can end in one that is up to 0.1 eV per atom above the lowest, with another gap and another ranking of the magnetic orders.", "The ground state's moments on uranium are the spins alone, without the orbital moments that spin–orbit coupling brings. The real moments on uranium, and their order, may be quite different, or they may vanish.", "The ground state's band edges weren't searched for again with spin–orbit coupling, so its gap with that may be too wide. The ground state's two gaps alone don't show whether spin–orbit coupling has inverted the bands.", "With spin–orbit coupling a gap in r²SCAN+rVV10 is usually too narrow, unless the bands are inverted, so it needn't be nearer the real one than the gap without.", "r²SCAN+rVV10 can choose the wrong magnetic order, or give one to a crystal that really has none."], "caution": "The crystal's structure or ground state is in some doubt; see the notes after the results.", "values": {"filled_shells": {"Y 4d": {"electrons_per_atom": 1.8, "centre_eV": null, "lower_mark_eV": null, "upper_mark_eV": -2.1}, "U 6d": {"electrons_per_atom": 2.1, "centre_eV": null, "lower_mark_eV": null, "upper_mark_eV": -2.2}, "U 5f": {"electrons_per_atom": 3.2, "centre_eV": -0.14, "lower_mark_eV": -1.6, "upper_mark_eV": 0.0}, "Te 5s": {"electrons_per_atom": 1.7, "centre_eV": -11.37, "lower_mark_eV": -11.8, "upper_mark_eV": -10.4}, "Te 5p": {"electrons_per_atom": 4.8, "centre_eV": -2.97, "lower_mark_eV": -4.3, "upper_mark_eV": -1.8}}, "shares_within_0.3_eV_of_the_valence_band_top_percent": {"U 5f": 93, "Te 5p": 3, "Y 4d": 3, "the rest": 1}, "shares_within_0.3_eV_of_the_conduction_band_bottom_percent": {"Y 4d": 62, "U 6d": 19, "Te 5p": 9, "U 5f": 2, "the rest": 8}, "shares_of_the_highest_filled_state_percent": {"U 5f": 94, "Te 5p": 5, "Y 4d": 1}, "shares_of_the_lowest_empty_state_percent": {"Y 4d": 65, "U 6d": 19, "Te 5p": 7, "the rest": 8}}, "structure": {"cell": {"a": 8.699, "c": 21.082}, "sites": [["Li", "3a", 0, 0, 0], ["Li", "9e", 0.5, 0, 0], ["Y", "9d", 0.5, 0, 0.5], ["U", "3b", 0, 0, 0.5], ["Te", "6c", 0, 0, 0.2515], ["Te", "18h", 0.1637, 0.8363, 0.0806]], "relaxed_in": "r²SCAN+rVV10", "starting_structure": "a calculated one from the Alexandria database"}, "ground_state": {"method": "r²SCAN+rVV10", "program": "our DFT code", "energy_above_hull_meV_per_atom": 9, "magnetic_order": "antiferromagnetic", "kind_of_order_is_decided_in_this_method": false}, "notes_on_the_results": {"notes": ["Part of Y 4d lies far down, among the s bands, which pull its lower mark down to −9.7 eV, and can pull its centre too, which comes out at −3.57 eV, so neither is given as a value.", "Part of U 6d lies far down, among the s bands, which pull its lower mark down to −11.4 eV, and can pull its centre too, which comes out at −4.11 eV, so neither is given as a value.", "The remaining notes are on the crystal's structure and ground state.", "In r²SCAN+rVV10, a gap as narrow as this crystal's is often half the real one, or less."]}, "run_times": {"this_property": ["Our DFT code, r²SCAN+rVV10 single point with density of states (32 atoms, 4×4×4 k-mesh, 8×8×8 k-mesh for the density of states, spin-polarised): 29 min on 32 vCPUs (Intel Xeon)."]}}